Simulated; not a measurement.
{"formula": "Ti6MoRh5", "space_group": "Cmmm", "property": "electric field gradients and quadrupole couplings", "method": {"name": "r²SCAN", "program": "dft", "known_error": "In our tests on 74 crystals, 83 quadrupole couplings of various elements lay typically 10% from the measured ones, and within 25% four times in five, though small ones can be far off."}, "notes": ["The gradients are for atoms at rest. Vzz is the tensor's principal value of largest size. A coupling is the size of eQVzz/h, for the isotope's tabulated quadrupole moment Q (Stone, IAEA, INDC(NDS)-0833, 2021). A site's number counts its element's sites in the structure's order."], "caution": "Some of these results are doubtful; see the notes after them.", "values": {"sites": {"Ti1": {"Vzz_1e21_V_per_m2": -0.99, "asymmetry": 0.38, "Vzz_axis": "along a", "isotope": "49Ti", "quadrupole_coupling_size_MHz": 5.89, "highest_NQR_line_MHz": 1.24}, "Ti2": {"Vzz_1e21_V_per_m2": 0.54, "asymmetry": 0.44, "Vzz_axis": "along a", "isotope": "49Ti", "quadrupole_coupling_size_MHz": 3.23, "highest_NQR_line_MHz": 0.678}, "Mo": {"Vzz_1e21_V_per_m2": -0.16, "asymmetry": 0.97, "isotope": "95Mo", "quadrupole_coupling_size_MHz": 0.084, "highest_NQR_line_MHz": 0.022}, "Rh1": {"Vzz_1e21_V_per_m2": -6.38, "asymmetry": 0.05}, "Rh2": {"Vzz_1e21_V_per_m2": 3.93, "asymmetry": 0.05}, "Rh3": {"Vzz_1e21_V_per_m2": -0.48, "asymmetry": 0.73}}}, "structure": {"cell": {"a": 4.345, "b": 13.044, "c": 6.267}, "sites": [["Ti", "4k", 0, 0, 0.2473], ["Ti", "8n", 0, 0.3348, 0.2493], ["Mo", "2b", 0.5, 0, 0], ["Rh", "2c", 0.5, 0, 0.5], ["Rh", "4i", 0, 0.1694, 0], ["Rh", "4j", 0, 0.167, 0.5]], "relaxed_in": "r²SCAN", "starting_structure": "a calculated one from the Alexandria database"}, "ground_state": {"method": "r²SCAN", "program": "dft", "energy_above_hull_meV_per_atom": 8, "magnetic_order": "none"}, "notes_on_the_results": {"notes": ["At Ti2, a coarser mesh of k-points changes the gradient by 8%.", "At Mo, Rh1, Rh2 and Rh3, a coarser mesh of k-points may change the gradient by up to a quarter, or by 0.04 × 10²¹ V/m² where it is small.", "Where the asymmetry is near 1, Vzz's sign and axis say little."]}, "run_times": {"this_property": ["r²SCAN single point with electric field gradients (12 atoms, 1,050 k-points): 17 s on 16 vCPUs (AMD EPYC).", "r²SCAN single point with electric field gradients (12 atoms, 480 k-points): 32 s on 4 vCPUs (AMD EPYC).", "Together these used 6.7 vCPU-minutes."]}}